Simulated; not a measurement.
{"material": "CaAu₅ on c-BN(001)", "family": "contacts to nitride semiconductors", "design": {"semiconductor": "c-BN", "face": "(001)", "contact": "CaAu5"}, "name": "CaAu₅ on c-BN(001)", "semiconductor": "c-BN", "semiconductor_face": "(001)", "contact": "CaAu5", "contact_structure": "relaxed from COD 1510549", "contact_space_group": "F-43m", "spin": "none, so any magnetic order is left out", "terminating_element": null, "segregated_element": null, "method": "Periodic cells of alternating semiconductor and contact, each with two interfaces and its own orientation of the contact, which takes the strain. The learned potential PET-MAD chose each cell's endings and arrangement. Our DFT code then relaxed all but the semiconductor's middle in r²SCAN (PAW, 480 eV). A barrier joins r²SCAN's Fermi level to the bulk's HSE06 band edges through the electrostatic potential in that middle, with spin–orbit coupling in the valence edge. It and the interface energy are means of the cell's two interfaces. The interface energy is against the bulk semiconductor and the strained contact, whose strain energy is the learned potential's, at the chemical potentials given, which are in the middle of any range that is left free, and against the pure element for any added atoms. That with no reservoir has each cell at the potentials that favour it least, of those that the two crystals allow. A relaxation has settled once its forces are under 0.12 eV/Å and the next step promises under 0.03 eV, or once they are under 0.35 eV/Å and two steps have gained under 0.03 eV.", "check_against_measurements": {"summary": "This method failed its comparison with measurements on such contacts. Against published electron barriers of 13 contacts on GaN and AlN, it was 1.16 eV off (root mean square), though studies of n-type and p-type layers differ by more than that among themselves. Within one study, the difference between two contacts was 1.00 eV off, which is worse than the 0.42 eV of predicting none. AlGaN₂, BN, most compounds and interface energies are unchecked. That comparison came before the search was made to favour stoichiometric faces, and a rerun of most of its cases was still worse than predicting none. The calculated gaps of GaN and AlN are 3.15 and 5.61 eV, against a measured 3.43 (Liu et al., MRS Proceedings) and 6.02 (Physical Review B 82, 075208, 2010). So these values are this method's, and aren't known to be a real contact's.", "properties": {}}, "notes": ["every interface is clean and at 0 K; the search lets the outer 3 to 4 Å of each crystal mix, which for a reactive metal can take up most or all of the contact, as that may be only 11 Å thick", "the search is short and can miss the lowest arrangement, and the barriers have no image lowering or band bending", "the k-mesh is shifted to leave out the zone's centre, so states at a band's very edge aren't sampled; a negative barrier means that the Fermi level lies in the band, and its size is rough", "VASP supplied the band edges' small steps from the k-mesh to the true extrema, and the spin–orbit shift", "in choosing the cells, any more or less N than a stoichiometric face has was priced at whichever end of the semiconductor's range of chemical potentials favours it least"], "electron_barrier_eV": 3.81, "hole_barrier_eV": 1.97, "hse06_band_gap_eV": 5.78, "interface_energy_J_per_m2": 3.81, "interface_energy_with_no_reservoir_J_per_m2": 4.92, "values_are": "means over the cells", "cells_without_a_result": 0, "barrier_standard_error_eV": 0.61, "barrier_standard_error_is": "from these cells' scatter", "chemical_potentials_against_the_elements_eV": {"B": -1.32, "N": -1.32, "Ca": -1.34, "Au": -0.27}, "cells": [{"contact_face": "(100)", "contact_strains_percent": [3.6, 3.6], "area_angstrom2": 32.6, "formula": "Au15B45Ca5N46", "electron_barrier_eV": 4.42, "hole_barrier_eV": 1.36, "interface_energy_J_per_m2": 3.82, "rough_electron_barriers_at_the_semiconductors_upper_and_lower_faces_from_the_field_in_its_middle_eV": [4.03, 4.81], "k_mesh": [6, 6, 1], "largest_force_eV_per_angstrom": 0.334, "relaxation_settled": true, "thickest_mixed_layer_angstrom": 0.2, "contact_atoms": 20, "contact_atoms_over_3.6_angstrom_from_the_semiconductors": 14, "structure_from_the_learned_potential": {"lattice_angstrom": [[2.555, 5.11, 0.0], [-5.11, 2.555, 0.0], [-0.598, 0.202, 30.985]], "species": ["Au", "Au", "Au", "Au", "Ca", "Au", "N", "Ca", "B", "B", "B", "N", "N", "N", "N", "N", "B", "B", "B", "B", "B", "N", "N", "N", "N", "N", "B", "B", "B", "B", "B", "N", "N", "N", "N", "N", "B", "B", "B", "B", "B", "N", "N", "N", "N", "N", "B", "B", "B", "B", "B", "N", "N", "N", "N", "N", "B", "B", "B", "B", "B", "N", "N", "N", "N", "N", "B", "B", "B", "B", "B", "N", "N", "N", "N", "N", "B", "B", "B", "B", "B", "N", "N", "N", "N", "N", "B", "B", "B", "B", "B", "N", "N", "N", "N", "N", "B", "B", "Ca", "Au", "Au", "Au", "Au", "Au", "Ca", "Au", "Au", "Au", "Au", "Au", "Ca"], "cartesian_positions_angstrom": [[-2.384, 5.694, -14.693], [0.164, 3.521, -13.595], [-2.555, 1.282, -13.003], [-5.111, 2.564, -12.568], [-2.476, 4.28, -12.067], [0.636, 3.769, -10.912], [-2.554, 3.792, -9.876], [-2.535, 1.352, -9.731], [1.185, 3.828, -8.884], [-3.577, 3.814, -8.868], [-1.512, 3.836, -8.842], [1.26, 2.548, -8.155], [1.265, 5.008, -8.118], [-1.25, 5.074, -8.108], [-3.855, 2.635, -8.1], [-1.276, 2.594, -8.102], [-0.004, 0.008, -7.266], [-0.011, 5.089, -7.232], [-2.561, 2.546, -7.229], [-0.055, 2.542, -7.213], [-2.496, 5.135, -7.208], [-2.554, 1.273, -6.323], [-2.537, 6.389, -6.317], [-0.023, 1.279, -6.319], [0.002, 3.819, -6.29], [-2.564, 3.841, -6.298], [-1.281, 1.277, -5.422], [-1.268, 6.39, -5.412], [1.28, 3.822, -5.413], [-3.847, 3.832, -5.42], [-1.28, 3.835, -5.406], [1.285, 5.112, -4.516], [1.278, 2.546, -4.508], [-1.285, 2.553, -4.511], [-3.835, 2.557, -4.513], [-1.28, 5.111, -4.506], [0.0, 5.107, -3.617], [-2.561, 2.556, -3.614], [-2.557, 5.111, -3.609], [0.004, 0.002, -3.611], [0.001, 2.554, -3.611], [0.0, 6.387, -2.71], [-2.555, 3.832, -2.71], [-2.555, 6.387, -2.71], [0.0, 1.278, -2.71], [0.0, 3.832, -2.71], [1.278, 3.832, -1.807], [-1.278, 1.278, -1.807], [-1.278, 3.832, -1.807], [-1.278, 6.387, -1.807], [-3.832, 3.832, -1.807], [1.278, 5.11, -0.903], [-1.278, 2.555, -0.903], [-1.278, 5.11, -0.903], [-3.832, 2.555, -0.903], [-3.832, 5.11, -0.903], [-2.555, 5.11, 0.0], [0.0, 0.0, 0.0], [0.0, 2.555, 0.0], [0.0, 5.11, 0.0], [-2.555, 2.555, 0.0], [-2.555, 6.387, 0.903], [0.0, 1.278, 0.903], [0.0, 3.832, 0.903], [0.0, 6.387, 0.903], [-2.555, 3.832, 0.903], [-1.278, 3.832, 1.807], [-1.278, 6.387, 1.807], [-3.832, 3.832, 1.807], [1.278, 3.832, 1.807], [-1.278, 1.278, 1.807], [-1.278, 5.11, 2.71], [-3.832, 2.555, 2.71], [-3.832, 5.11, 2.71], [1.278, 5.11, 2.71], [-1.278, 2.555, 2.71], [0.007, 2.539, 3.644], [-0.001, 5.083, 3.597], [-2.555, 2.554, 3.579], [-2.551, 5.138, 3.599], [-0.005, 0.017, 3.644], [-0.01, 6.338, 4.442], [-2.55, 3.88, 4.442], [-0.014, 3.797, 4.552], [-2.546, 6.425, 4.553], [0.002, 1.277, 4.572], [-1.206, 6.448, 5.401], [-1.351, 3.774, 5.398], [-1.36, 1.28, 5.423], [-3.752, 3.83, 5.426], [1.276, 3.831, 5.46], [-1.718, 2.549, 6.242], [-3.39, 2.566, 6.247], [-3.761, 5.098, 6.326], [1.203, 5.119, 6.326], [-1.282, 5.107, 6.348], [-0.005, 5.031, 7.087], [-2.559, 5.185, 7.093], [-0.008, 1.314, 7.986], [-2.577, 5.719, 9.108], [0.053, 4.61, 9.124], [-2.75, 2.149, 10.49], [0.385, 2.559, 11.057], [1.958, 4.92, 11.18], [-1.45, 4.977, 12.165], [-1.348, 1.732, 13.049], [-3.813, 3.15, 13.03], [0.943, 3.734, 13.794], [-1.96, 3.596, 15.083], [-0.549, 6.047, 15.017], [-0.001, 1.159, 15.695]]}, "structure_relaxed_in_r2scan": {"lattice_angstrom": [[2.555, 5.11, 0.0], [-5.11, 2.555, 0.0], [-0.648, 0.303, 30.861]], "species": ["Au", "Au", "Au", "Au", "Ca", "Au", "N", "Ca", "B", "B", "B", "N", "N", "N", "N", "N", "B", "B", "B", "B", "B", "N", "N", "N", "N", "N", "B", "B", "B", "B", "B", "N", "N", "N", "N", "N", "B", "B", "B", "B", "B", "N", "N", "N", "N", "N", "B", "B", "B", "B", "B", "N", "N", "N", "N", "N", "B", "B", "B", "B", "B", "N", "N", "N", "N", "N", "B", "B", "B", "B", "B", "N", "N", "N", "N", "N", "B", "B", "B", "B", "B", "N", "N", "N", "N", "N", "B", "B", "B", "B", "B", "N", "N", "N", "N", "N", "B", "B", "Ca", "Au", "Au", "Au", "Au", "Au", "Ca", "Au", "Au", "Au", "Au", "Au", "Ca"], "cartesian_positions_angstrom": [[-2.28, 5.628, -14.67], [0.246, 3.518, -13.638], [-2.548, 1.206, -12.981], [-5.114, 2.535, -12.657], [-2.503, 4.196, -12.057], [0.679, 3.834, -10.946], [-2.58, 3.8, -9.89], [-2.586, 1.348, -9.685], [1.198, 3.847, -8.887], [-3.608, 3.832, -8.872], [-1.523, 3.827, -8.861], [1.256, 2.566, -8.167], [1.271, 5.012, -8.127], [-1.265, 5.054, -8.125], [-3.86, 2.644, -8.124], [-1.277, 2.602, -8.114], [0.005, 0.007, -7.261], [-0.021, 5.083, -7.235], [-2.569, 2.548, -7.233], [-0.054, 2.554, -7.223], [-2.505, 5.133, -7.209], [-2.564, 1.27, -6.339], [-2.547, 6.386, -6.324], [-0.018, 1.283, -6.332], [0.007, 3.819, -6.297], [-2.564, 3.84, -6.306], [-1.288, 1.276, -5.436], [-1.274, 6.381, -5.431], [1.28, 3.829, -5.421], [-3.841, 3.841, -5.428], [-1.282, 3.831, -5.419], [1.278, 5.109, -4.521], [1.278, 2.556, -4.511], [-1.282, 2.553, -4.517], [-3.833, 2.553, -4.527], [-1.274, 5.108, -4.514], [0.003, 5.112, -3.617], [-2.555, 2.554, -3.619], [-2.552, 5.11, -3.616], [0.0, 0.0, -3.622], [-0.003, 2.555, -3.618], [0.0, 6.387, -2.71], [-2.555, 3.832, -2.71], [-2.555, 6.387, -2.71], [0.0, 1.278, -2.71], [0.0, 3.832, -2.71], [1.278, 3.832, -1.807], [-1.278, 1.278, -1.807], [-1.278, 3.832, -1.807], [-1.278, 6.387, -1.807], [-3.832, 3.832, -1.807], [1.278, 5.11, -0.903], [-1.278, 2.555, -0.903], [-1.278, 5.11, -0.903], [-3.832, 2.555, -0.903], [-3.832, 5.11, -0.903], [-2.555, 5.11, 0.0], [0.0, 0.0, 0.0], [0.0, 2.555, 0.0], [0.0, 5.11, 0.0], [-2.555, 2.555, 0.0], [-2.555, 6.387, 0.903], [0.0, 1.278, 0.903], [0.0, 3.832, 0.903], [0.0, 6.387, 0.903], [-2.555, 3.832, 0.903], [-1.278, 3.832, 1.807], [-1.278, 6.387, 1.807], [-3.832, 3.832, 1.807], [1.278, 3.832, 1.807], [-1.278, 1.278, 1.807], [-1.278, 5.11, 2.71], [-3.832, 2.555, 2.71], [-3.832, 5.11, 2.71], [1.278, 5.11, 2.71], [-1.278, 2.555, 2.71], [0.002, 2.552, 3.637], [-0.009, 5.094, 3.604], [-2.556, 2.562, 3.575], [-2.547, 5.14, 3.602], [-0.003, 0.024, 3.638], [-0.008, 6.354, 4.452], [-2.549, 3.882, 4.447], [-0.019, 3.802, 4.56], [-2.54, 6.434, 4.554], [-0.006, 1.289, 4.578], [-1.204, 6.453, 5.403], [-1.359, 3.778, 5.4], [-1.371, 1.284, 5.424], [-3.745, 3.827, 5.421], [1.278, 3.839, 5.481], [-1.724, 2.551, 6.262], [-3.387, 2.567, 6.268], [-3.755, 5.094, 6.351], [1.193, 5.132, 6.351], [-1.284, 5.112, 6.362], [-0.011, 5.034, 7.096], [-2.555, 5.185, 7.101], [-0.025, 1.315, 7.926], [-2.595, 5.687, 9.133], [0.02, 4.632, 9.14], [-2.781, 2.157, 10.417], [0.432, 2.564, 10.993], [1.925, 5.001, 11.108], [-1.478, 4.999, 12.084], [-1.353, 1.804, 12.932], [-3.828, 3.162, 12.929], [0.899, 3.724, 13.722], [-1.96, 3.651, 14.923], [-0.55, 6.048, 14.851], [-0.021, 1.216, 15.585]]}}, {"contact_face": "(100)", "contact_strains_percent": [3.6, 3.6], "area_angstrom2": 32.6, "formula": "Au16B48Ca7N48", "electron_barrier_eV": 3.2, "hole_barrier_eV": 2.58, "interface_energy_J_per_m2": 3.81, "rough_electron_barriers_at_the_semiconductors_upper_and_lower_faces_from_the_field_in_its_middle_eV": [2.28, 4.12], "k_mesh": [6, 6, 1], "largest_force_eV_per_angstrom": 0.314, "relaxation_settled": true, "thickest_mixed_layer_angstrom": 0.0, "contact_atoms": 23, "contact_atoms_over_3.6_angstrom_from_the_semiconductors": 15, "structure_from_the_learned_potential": {"lattice_angstrom": [[2.555, 5.11, 0.0], [-5.11, 2.555, 0.0], [0.97, -2.658, 32.063]], "species": ["Au", "Au", "Au", "Au", "Au", "Ca", "Ca", "B", "B", "B", "N", "N", "N", "N", "N", "B", "B", "B", "B", "B", "N", "N", "N", "N", "N", "B", "B", "B", "B", "B", "N", "N", "N", "N", "N", "B", "B", "B", "B", "B", "N", "N", "N", "N", "N", "B", "B", "B", "B", "B", "N", "N", "N", "N", "N", "B", "B", "B", "B", "B", "N", "N", "N", "N", "N", "B", "B", "B", "B", "B", "N", "N", "N", "N", "N", "B", "B", "B", "B", "B", "N", "N", "N", "N", "N", "B", "B", "B", "B", "B", "N", "N", "N", "N", "N", "B", "B", "B", "B", "B", "N", "N", "N", "Au", "Ca", "Ca", "Ca", "Au", "Au", "Au", "Au", "Au", "Ca", "Au", "Au", "Au", "Au", "Au", "Ca"], "cartesian_positions_angstrom": [[-0.857, 4.729, -13.034], [-1.926, 2.14, -13.03], [-2.417, 7.471, -12.614], [-2.924, 3.785, -11.095], [0.716, 3.908, -10.946], [-1.341, 6.178, -10.107], [-0.687, 1.453, -10.07], [1.165, 3.846, -8.894], [-3.395, 3.819, -8.853], [-1.656, 3.829, -8.678], [1.272, 2.568, -8.172], [1.279, 5.04, -8.142], [-3.832, 2.613, -8.145], [-1.277, 2.578, -8.083], [-1.268, 5.071, -8.063], [-5.098, 2.567, -7.273], [0.009, 5.101, -7.238], [-2.572, 2.508, -7.229], [-0.037, 2.548, -7.205], [-2.515, 5.141, -7.17], [-0.011, 1.275, -6.317], [-0.001, 6.367, -6.321], [-2.545, 6.404, -6.314], [0.008, 3.82, -6.301], [-2.568, 3.84, -6.295], [-1.283, 1.273, -5.415], [-1.276, 3.827, -5.405], [-3.836, 3.832, -5.411], [-1.272, 6.387, -5.408], [1.276, 3.836, -5.41], [-1.28, 2.549, -4.516], [1.278, 2.554, -4.517], [-3.828, 2.557, -4.512], [-1.283, 5.106, -4.512], [1.272, 5.11, -4.509], [-0.008, 5.113, -3.608], [-2.551, 2.555, -3.607], [-2.56, 5.109, -3.608], [0.002, -0.001, -3.611], [0.002, 2.554, -3.614], [0.0, 6.387, -2.71], [-2.555, 3.832, -2.71], [-2.555, 6.387, -2.71], [0.0, 1.278, -2.71], [0.0, 3.832, -2.71], [1.278, 3.832, -1.807], [-1.278, 1.278, -1.807], [-1.278, 3.832, -1.807], [-1.278, 6.387, -1.807], [-3.832, 3.832, -1.807], [1.278, 5.11, -0.903], [-1.278, 2.555, -0.903], [-1.278, 5.11, -0.903], [-3.832, 2.555, -0.903], [-3.832, 5.11, -0.903], [-2.555, 5.11, 0.0], [0.0, 0.0, 0.0], [0.0, 2.555, 0.0], [0.0, 5.11, 0.0], [-2.555, 2.555, 0.0], [-2.555, 6.387, 0.903], [0.0, 1.278, 0.903], [0.0, 3.832, 0.903], [0.0, 6.387, 0.903], [-2.555, 3.832, 0.903], [-1.278, 3.832, 1.807], [-1.278, 6.387, 1.807], [-3.832, 3.832, 1.807], [1.278, 3.832, 1.807], [-1.278, 1.278, 1.807], [-1.278, 5.11, 2.71], [-3.832, 2.555, 2.71], [-3.832, 5.11, 2.71], [1.278, 5.11, 2.71], [-1.278, 2.555, 2.71], [-0.002, 2.554, 3.596], [0.0, 5.12, 3.589], [-2.553, 2.561, 3.609], [-2.553, 5.098, 3.608], [0.002, -0.003, 3.596], [-0.008, 3.844, 4.496], [-0.001, 1.275, 4.501], [-2.549, 6.375, 4.507], [-2.546, 1.28, 4.512], [-2.552, 3.83, 4.53], [1.262, 3.816, 5.351], [-1.266, 1.302, 5.388], [-1.256, 6.367, 5.396], [-3.84, 3.817, 5.397], [-1.274, 3.855, 5.419], [1.276, 5.125, 6.28], [1.26, 2.539, 6.305], [-3.833, 2.551, 6.31], [-1.256, 2.567, 6.345], [-1.254, 5.106, 6.36], [-2.56, 7.323, 6.94], [0.008, 2.754, 7.068], [0.04, 5.313, 7.234], [-2.578, 5.061, 7.322], [-2.527, 2.573, 7.42], [-2.587, 6.44, 8.023], [-2.666, 3.838, 8.208], [-2.384, 1.262, 8.218], [0.326, 3.607, 8.992], [0.142, 0.782, 9.125], [-1.833, 5.388, 9.854], [-2.036, 2.448, 10.309], [0.948, 4.78, 11.381], [0.83, 2.016, 11.591], [-1.6, 4.357, 12.719], [-1.319, 1.52, 13.441], [-4.092, 2.052, 12.556], [1.036, 3.5, 14.332], [-2.606, 3.353, 15.156], [-0.989, 5.892, 15.112], [-0.333, 0.934, 16.12], [-2.976, 5.302, 17.073], [-0.406, 3.926, 16.965], [-2.964, 2.15, 17.964]]}, "structure_relaxed_in_r2scan": {"lattice_angstrom": [[2.555, 5.11, 0.0], [-5.11, 2.555, 0.0], [1.128, -2.52, 31.978]], "species": ["Au", "Au", "Au", "Au", "Au", "Ca", "Ca", "B", "B", "B", "N", "N", "N", "N", "N", "B", "B", "B", "B", "B", "N", "N", "N", "N", "N", "B", "B", "B", "B", "B", "N", "N", "N", "N", "N", "B", "B", "B", "B", "B", "N", "N", "N", "N", "N", "B", "B", "B", "B", "B", "N", "N", "N", "N", "N", "B", "B", "B", "B", "B", "N", "N", "N", "N", "N", "B", "B", "B", "B", "B", "N", "N", "N", "N", "N", "B", "B", "B", "B", "B", "N", "N", "N", "N", "N", "B", "B", "B", "B", "B", "N", "N", "N", "N", "N", "B", "B", "B", "B", "B", "N", "N", "N", "Au", "Ca", "Ca", "Ca", "Au", "Au", "Au", "Au", "Au", "Ca", "Au", "Au", "Au", "Au", "Au", "Ca"], "cartesian_positions_angstrom": [[-0.918, 4.654, -13.0], [-1.99, 2.03, -12.931], [-2.376, 7.474, -12.578], [-2.924, 3.844, -11.07], [0.717, 3.899, -10.95], [-1.287, 6.209, -10.076], [-0.701, 1.43, -10.021], [1.174, 3.845, -8.9], [-3.413, 3.835, -8.878], [-1.634, 3.835, -8.694], [1.273, 2.57, -8.179], [1.277, 5.044, -8.152], [-3.831, 2.63, -8.158], [-1.278, 2.586, -8.101], [-1.268, 5.075, -8.082], [-5.101, 2.573, -7.281], [0.002, 5.11, -7.245], [-2.57, 2.51, -7.251], [-0.041, 2.554, -7.221], [-2.518, 5.144, -7.188], [-0.01, 1.281, -6.332], [0.003, 6.379, -6.327], [-2.537, 6.406, -6.322], [0.014, 3.825, -6.312], [-2.566, 3.841, -6.296], [-1.278, 1.275, -5.429], [-1.275, 3.832, -5.416], [-3.835, 3.833, -5.423], [-1.269, 6.388, -5.423], [1.282, 3.835, -5.424], [-1.281, 2.551, -4.516], [1.277, 2.557, -4.512], [-3.83, 2.552, -4.515], [-1.276, 5.114, -4.51], [1.282, 5.112, -4.515], [0.003, 5.11, -3.617], [-2.554, 2.555, -3.617], [-2.557, 5.11, -3.616], [0.004, -0.001, -3.618], [-0.002, 2.556, -3.619], [0.0, 6.387, -2.71], [-2.555, 3.832, -2.71], [-2.555, 6.387, -2.71], [0.0, 1.278, -2.71], [0.0, 3.832, -2.71], [1.278, 3.832, -1.807], [-1.278, 1.278, -1.807], [-1.278, 3.832, -1.807], [-1.278, 6.387, -1.807], [-3.832, 3.832, -1.807], [1.278, 5.11, -0.903], [-1.278, 2.555, -0.903], [-1.278, 5.11, -0.903], [-3.832, 2.555, -0.903], [-3.832, 5.11, -0.903], [-2.555, 5.11, 0.0], [0.0, 0.0, 0.0], [0.0, 2.555, 0.0], [0.0, 5.11, 0.0], [-2.555, 2.555, 0.0], [-2.555, 6.387, 0.903], [0.0, 1.278, 0.903], [0.0, 3.832, 0.903], [0.0, 6.387, 0.903], [-2.555, 3.832, 0.903], [-1.278, 3.832, 1.807], [-1.278, 6.387, 1.807], [-3.832, 3.832, 1.807], [1.278, 3.832, 1.807], [-1.278, 1.278, 1.807], [-1.278, 5.11, 2.71], [-3.832, 2.555, 2.71], [-3.832, 5.11, 2.71], [1.278, 5.11, 2.71], [-1.278, 2.555, 2.71], [-0.003, 2.559, 3.596], [0.001, 5.119, 3.604], [-2.554, 2.564, 3.614], [-2.553, 5.105, 3.61], [-0.0, -0.006, 3.602], [-0.01, 3.837, 4.5], [0.003, 1.279, 4.495], [-2.548, 6.376, 4.512], [-2.553, 1.289, 4.517], [-2.547, 3.837, 4.527], [1.261, 3.816, 5.361], [-1.265, 1.3, 5.403], [-1.259, 6.361, 5.422], [-3.838, 3.819, 5.409], [-1.274, 3.853, 5.441], [1.276, 5.122, 6.285], [1.244, 2.542, 6.297], [-3.836, 2.551, 6.315], [-1.263, 2.573, 6.351], [-1.266, 5.102, 6.366], [-2.564, 7.32, 6.955], [-0.001, 2.752, 7.108], [0.037, 5.293, 7.238], [-2.598, 5.065, 7.327], [-2.528, 2.579, 7.423], [-2.61, 6.446, 8.042], [-2.672, 3.839, 8.218], [-2.396, 1.257, 8.216], [0.383, 3.567, 9.044], [0.167, 0.785, 9.159], [-1.732, 5.387, 9.806], [-2.039, 2.483, 10.285], [1.042, 4.8, 11.432], [0.844, 2.067, 11.588], [-1.556, 4.444, 12.683], [-1.368, 1.636, 13.365], [-4.08, 2.147, 12.648], [1.079, 3.544, 14.336], [-2.486, 3.427, 15.182], [-0.94, 5.995, 15.139], [-0.278, 1.09, 16.071], [-2.894, 5.35, 17.076], [-0.298, 4.017, 16.943], [-2.874, 2.284, 17.984]]}}], "notes_on_the_results": {"notes": ["in cell 1 one or more of the contact's atoms have at least four N neighbours, as in their nitride, which the mixed layer's thickness can miss; the barrier is that of this reacted interface", "the search could add or remove atoms at the chemical potentials given, as if from a reservoir, and the interface energy includes what that gained; had the two crystals been their only source, with pure elements left over, the same cells would give 4.92 J/m², or less if those elements reacted in turn"]}, "run_times": ["structure search with the learned potential PET-MAD, 2 runs (111 to 119 atoms): 647 to 681 s each on 16 vCPUs (AMD EPYC).", "r²SCAN relaxation in our DFT code, 2 runs (111 to 119 atoms): 109 to 203 s each on 16 vCPUs (Intel Xeon).", "r²SCAN single point in our DFT code (111 atoms): 369 s on 16 vCPUs (Intel Xeon).", "r²SCAN single point in our DFT code (119 atoms): 127 s on 16 vCPUs (Intel Xeon)."]}